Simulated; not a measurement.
{"formula": "Sc2Mg2Ag2CdTl", "space_group": "P-4m2", "property": "plasma frequency and Fermi velocity", "method": {"name": "r²SCAN", "program": "The DFT code and BoltzTraP2 26.3.1", "known_error": "In our tests on 28 metals, its plasma frequencies missed the measured ones by 13% in the median and were mostly too high, most of all in the magnets Fe and FeSn, at 1.7 and 2.6 times the measured."}, "notes": ["BoltzTraP2 interpolated the bands from 135 irreducible k-points. The sums over the Fermi surface are at 300 K, without spin–orbit coupling. The plasma frequency is Drude's, unscreened. All electrons are taken to have one mean free path λ, which isn't calculated. Correlations that make electrons heavier are left out."], "structure": {"cell": {"a": 4.855, "c": 6.85}, "sites": [["Sc", "2g", 0, 0.5, 0.2491], ["Mg", "2g", 0, 0.5, 0.7569], ["Ag", "1a", 0, 0, 0], ["Ag", "1c", 0.5, 0.5, 0.5], ["Cd", "1b", 0.5, 0.5, 0], ["Tl", "1d", 0, 0, 0.5]], "relaxed_in": "r²SCAN", "starting_structure": "a calculated one from the Open Quantum Materials Database"}, "values": {"plasma_frequency_eV": 4.49, "rms_fermi_velocity_1e5_m_per_s": 7.01, "resistivity_times_mean_free_path_1e-16_ohm_m2": 18.0, "lowest_plasma_frequency_eV": 4.27, "highest_plasma_frequency_eV": 4.59, "resistivity_times_mean_free_path_along_best_axis_1e-16_ohm_m2": 17.0, "resistivity_times_mean_free_path_along_worst_axis_1e-16_ohm_m2": 20.5}, "ground_state": {"method": "r²SCAN", "program": "dft", "energy_above_hull_meV_per_atom": 2, "magnetic_order": "none"}, "notes_on_the_results": {"notes": ["The plasma frequency is 4.59 eV in the ab plane and 4.27 along c, with a root mean square of 4.49. On their own k-mesh, these sums have 0.32 states per eV and atom at the Fermi level.", "The resistivity times λ is 17.0 × 10⁻¹⁶ Ω m² in the ab plane and 20.5 along c, with a harmonic mean of 18.0."]}, "run_times": {"this_property": ["r²SCAN single point with band energies, 2 runs (8 atoms, 256 k-points): 13 s (bands at 60 k-points) and 17 s (bands at 135 k-points) on 4 vCPUs (AMD EPYC).", "r²SCAN single point with band energies (8 atoms, 256 k-points, bands at 320 k-points): 11 s on 16 vCPUs (AMD EPYC).", "BoltzTraP2, band interpolation and Boltzmann transport, 2 runs (8 atoms, 5 bands): 5 s (135 irreducible k-points) and 8 s (60 irreducible k-points) on 4 vCPUs (AMD EPYC).", "Together these used 5.8 vCPU-minutes."]}}